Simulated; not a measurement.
{"formula": "FeNiIr2", "space_group": "I-4m2", "property": "orbital make-up of the electronic states", "method": {"name": "r²SCAN, with Löwdin's projections of the states", "program": "our DFT code", "known_error": "In our tests on 61 crystals, our DFT code and VASP agreed within 0.05 eV on a centre and 1 point on a share nine times in ten, but another choice of orbitals often changes a share by 10 to 60% of itself, and typically moves a centre by 0.1 eV, or by 0.3 for an early metal's d and 0.7 for a metal's p."}, "notes": ["Our DFT code projects the states on free atoms' orbitals, made orthogonal by Löwdin's method, and our own script averages over energy, so counts and shares are approximate.", "A shell's centre is the mean energy of the middle 80% of its filled states, over all its element's atoms, and its marks are the means around their 10% and 90% points. Its count includes its share of the bonds, so a formally empty shell has one too.", "Energies are from the Fermi level, and states are counted down to −12 eV. A shell may have gaps between its marks, so its centre is a mean and needn't be a level. Weight in a distant band can pull a mark far out, and the centre too.", "Densities of states are of both spins, and are converged to about 5%, except beside narrow peaks and in dips. Those at the Fermi level are averaged over about 0.1 eV, so beside a steep edge they take in its tail.", "The rest of the states lies in shells that aren't named, such as most elements' outer s, or in no orbital, as between the atoms. Most metals' empty p shells aren't projected on, so their neighbours' counts and shares take in part of that weight.", "These states are calculated without spin–orbit coupling, which would split Ir 5d.", "The remaining notes are on the crystal's structure and ground state.", "r²SCAN puts the magnetic metals Cr, Fe and Co too low in energy beside many of their compounds, so one that has been made can seem unstable, most of all where that element is among its competing phases.", "r²SCAN can give a metal moments that are too large, or that the real one lacks, and can choose the wrong order."], "structure": {"cell": {"a": 3.7, "c": 7.529}, "sites": [["Fe", "2a", 0, 0, 0], ["Ni", "2c", 0, 0.5, 0.25], ["Ir", "2b", 0, 0, 0.5], ["Ir", "2d", 0, 0.5, 0.75]], "relaxed_in": "r²SCAN", "starting_structure": "a calculated one from the Alexandria database"}, "values": {"filled_shells": {"Fe 3d": {"electrons_per_atom": 6.5, "centre_eV": -3.61, "lower_mark_eV": -5.9, "upper_mark_eV": -1.1}, "Ni 3d": {"electrons_per_atom": 8.8, "centre_eV": -2.32, "lower_mark_eV": -4.6, "upper_mark_eV": -0.9}, "Ir 5d": {"electrons_per_atom": 8.0, "centre_eV": -3.77, "lower_mark_eV": -6.2, "upper_mark_eV": -0.9}}, "states_at_the_fermi_level_per_eV_per_atom": 0.76, "mean_states_per_eV_per_atom_in_ranges_from_the_fermi_level": {"−1.5 to 0 eV": 1.08, "−0.3 to 0 eV": 0.64, "0 to 0.3 eV": 1.13, "0 to 1.5 eV": 0.99}, "shares_at_the_fermi_level_percent": {"Ir 5d": 56, "Ni 3d": 20, "Fe 3d": 17, "the rest": 7}, "states_at_the_fermi_level_per_eV_per_atom_of_its_element": {"Fe 3d": 0.52, "Ni 3d": 0.59, "Ir 5d": 0.85}}, "ground_state": {"method": "r²SCAN", "program": "our DFT code", "energy_above_hull_meV_per_atom": 52, "magnetic_order": "ferromagnetic"}, "notes_on_the_results": {"notes": ["Within 1.5 eV of the Fermi level the density of states, per eV and atom and averaged over about 0.1 eV, is highest (1.58) at the lower end of that range. Within 1.5 eV of the Fermi level it is lowest (0.62) at −0.15 eV."]}, "run_times": {"this_property": ["Our DFT code, r²SCAN single point with density of states (4 atoms, 11×11×11 k-mesh, 20×20×20 k-mesh for the density of states, spin-polarised): 24 s on 16 vCPUs (AMD EPYC)."]}}